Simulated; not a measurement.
{"material": "Pt(111) on Mo₂C(101) (ζ-Fe₂N structure)", "family": "metal films on ceramics with which they would react", "design": {"metal": "Pt(111)", "substrate": "Mo2C(101)"}, "interface": "Pt(111) on Mo₂C(101) (ζ-Fe₂N structure)", "metal_structure": "fcc", "model": "A clean film on a clean face, at 0 K. It is strained to a common cell with at least six of its atoms to a layer, and never to a smaller one or a multiple of that, even where the two lattices match, so it usually meets the face at many different sites. The work of adhesion is the work to part them, or twice the metal's surface energy if that is less. The contact angle follows from it by the Young–Dupré equation.", "method": "r²SCAN+rVV10 with PAW, in the DFT code. The learned potential PET-MAD searched for the face's reconstruction and the film's placing, and DFT relaxed the lowest that it found, with the ceramic's lower half held and the film's outer layers rigid. There is no dipole correction. The search had left different reconstructions on the slab's top and its underside, and the film was laid on each. The first is the top's, and the second is the underside's, copied to the top. The work is counted from the more stable interface, which is the first, to the lower of the two bare slabs and of the two free films. The structures, the distances and the work before the sides relax are that interface's. The ceramic's surface energy is that of a slab with the lower of those two reconstructions on both sides, by r²SCAN+rVV10, with its own PAW datasets and a smooth cutoff centred on 450 eV. Each material's crystal, the ceramic's surface energy and the metal's were calculated once beforehand, and aren't among this design's timed runs. The crystals are from the DFT code, and a surface energy whose method isn't given above is from the DFT code.", "check_against_measurements": {"summary": "This method failed its check. On 45 pairs that would react, changes in the work of adhesion were 1.3 J/m² from those of liquid drops, mostly read at second hand, where 0.45 was allowed and predicting none gives 0.94. Under half of the large changes had the right sign. The drops' works were divided by 0.78, for temperature. A real drop lies on the products of its reaction, while this film lies on the unreacted crystal. The angle was not scored, and the height and any barrier are unchecked.", "properties": {}}, "caution": "Some of these results are doubtful; see the notes after them.", "work_of_adhesion_J_per_m2": null, "work_to_part_J_per_m2": 4.05, "work_to_part_before_sides_relax_J_per_m2": 5.13, "work_to_part_by_PET_MAD_J_per_m2": null, "given_back_as_sides_relax_J_per_m2": null, "contact_angle_degrees": null, "metal_surface_energy_J_per_m2": 2.1, "ceramic_surface_energy_mean_of_both_faces_J_per_m2": 3.02, "first_layer_above_highest_ceramic_atom_angstrom": 1.97, "first_layer_to_nearest_ceramic_atom": {"Pt–Mo": {"least_angstrom": 2.57, "mean_angstrom": 2.66, "film_atoms": 14, "film_atoms_near_the_least": 14, "near_means_within_angstrom": 0.35}, "Pt–C": {"least_angstrom": 2.06, "mean_angstrom": 2.96, "film_atoms": 14, "film_atoms_near_the_least": 3, "near_means_within_angstrom": 0.35}}, "in_the_top_angstrom_of_a_cell_of_the_bare_face": "2 C and 4 Mo, for the reconstruction under the film", "area_angstrom2": 84.8, "film_principal_strains": [-0.0442, -0.0504], "angle_as_laid_between_film_shortest_in_plane_bond_and_face_shortest_repeat_degrees": 11.0, "k_mesh": [4, 2, 1], "crystals": ["Mo₂C is indexed in Pbcn, with a = 4.718 Å, b = 6.040 Å, c = 5.197 Å, as DFT relaxed it. It started from the Materials Project's entry mp-1552, which PET-MAD relaxed first."], "structure_relaxed_by_PET_MAD": {"cell_angstrom": [[-7.02, 0.0, 0.0], [0.0, -12.08, 0.0], [0.0, 0.0, 29.404]], "elements": ["Mo", "Mo", "Mo", "Mo", "C", "C", "C", "C", "Mo", "Mo", "Mo", "Mo", "Mo", "Mo", "Mo", "Mo", "C", "C", "C", "C", "Mo", "Mo", "Mo", "Mo", "Mo", "Mo", "Mo", "Mo", "C", "C", "C", "C", "Mo", "Mo", "Mo", "Mo", "Mo", "Mo", "Mo", "Mo", "C", "C", "C", "C", "Mo", "Mo", "Mo", "Mo", "Mo", "Mo", "Mo", "Mo", "C", "C", "C", "C", "Mo", "Mo", "Mo", "Mo", "Mo", "Mo", "Mo", "Mo", "C", "C", "C", "C", "Mo", "Mo", "Mo", "Mo", "Pt", "Pt", "Pt", "Pt", "Pt", "Pt", "Pt", "Pt", "Pt", "Pt", "Pt", "Pt", "Pt", "Pt", "Pt", "Pt", "Pt", "Pt", "Pt", "Pt", "Pt", "Pt", "Pt", "Pt", "Pt", "Pt", "Pt", "Pt", "Pt", "Pt", "Pt", "Pt", "Pt", "Pt", "Pt", "Pt", "Pt", "Pt", "Pt", "Pt", "Pt", "Pt", "Pt", "Pt", "Pt", "Pt", "Pt", "Pt", "Pt", "Pt", "Pt", "Pt", "Pt", "Pt", "Pt", "Pt"], "positions_angstrom": [[-6.094, -2.262, 5.5], [-6.094, -8.302, 5.5], [-6.236, -5.281, 5.655], [-6.236, -11.321, 5.655], [-1.283, -5.338, 5.688], [-1.283, -11.378, 5.688], [-4.729, -3.767, 5.515], [-4.729, -9.807, 5.515], [-3.352, -5.283, 6.053], [-3.352, -11.323, 6.053], [-3.399, -2.264, 6.266], [-3.399, -8.304, 6.266], [-1.224, -3.729, 7.119], [-1.224, -9.769, 7.119], [-1.192, -0.7, 7.238], [-1.192, -6.74, 7.238], [-4.725, -0.741, 5.513], [-4.725, -6.781, 5.513], [-6.771, -2.256, 7.381], [-6.771, -8.296, 7.381], [-5.303, -0.73, 7.677], [-5.303, -6.77, 7.677], [-5.309, -3.798, 7.677], [-5.309, -9.838, 7.677], [-3.107, -2.226, 8.815], [-3.107, -8.266, 8.815], [-3.076, -5.324, 8.804], [-3.076, -11.364, 8.804], [-5.149, -5.301, 9.147], [-5.149, -11.341, 9.147], [-1.639, -3.759, 9.147], [-1.639, -9.799, 9.147], [-0.207, -5.304, 9.407], [-0.207, -11.344, 9.407], [-0.174, -2.284, 9.443], [-0.174, -8.324, 9.443], [-4.996, -3.749, 10.595], [-4.987, -9.788, 10.562], [-4.967, -0.721, 10.644], [-4.962, -6.757, 10.646], [-0.057, -0.736, 10.882], [-0.044, -6.778, 10.88], [-3.551, -2.268, 10.936], [-3.552, -8.31, 10.92], [-2.139, -0.73, 11.192], [-2.123, -6.791, 11.18], [-2.109, -3.776, 11.183], [-2.098, -9.811, 11.206], [-6.968, -2.31, 12.26], [-6.898, -8.348, 12.275], [-6.925, -5.336, 12.429], [-6.94, -11.362, 12.4], [-1.971, -5.324, 12.688], [-1.984, -11.279, 12.742], [-5.483, -3.779, 12.634], [-5.451, -9.848, 12.591], [-4.037, -5.307, 12.933], [-4.063, -11.394, 12.907], [-3.943, -2.35, 13.017], [-3.988, -8.356, 12.965], [-1.764, -3.75, 14.048], [-1.728, -9.754, 14.283], [-1.868, -0.749, 14.104], [-1.871, -7.013, 14.03], [-3.901, -0.797, 14.431], [-3.978, -6.807, 14.381], [-0.427, -2.193, 14.322], [-0.244, -8.335, 14.325], [-5.931, -0.722, 14.542], [-6.015, -6.742, 14.572], [-6.061, -3.612, 14.611], [-5.876, -9.828, 14.614], [-6.705, -7.279, 17.05], [-11.128, -6.394, 16.417], [-8.605, -5.553, 16.24], [-7.261, -9.874, 16.87], [-4.685, -8.971, 16.756], [-9.199, -8.158, 16.598], [-7.721, -12.461, 16.599], [-5.221, -11.546, 16.751], [-9.739, -10.747, 16.519], [-8.175, -15.081, 16.638], [-5.636, -14.226, 16.894], [-10.244, -13.338, 16.408], [-6.102, -16.825, 16.953], [-10.71, -15.903, 15.736], [-8.31, -6.937, 19.221], [-5.738, -6.084, 19.33], [-10.283, -5.233, 18.774], [-8.786, -9.55, 19.212], [-6.255, -8.694, 19.31], [-10.766, -7.807, 19.161], [-9.27, -12.15, 19.083], [-6.766, -11.291, 19.237], [-11.256, -10.425, 19.181], [-9.789, -14.725, 18.88], [-7.285, -13.868, 19.187], [-4.735, -13.01, 19.224], [-7.811, -16.445, 19.167], [-5.224, -15.595, 19.27], [-9.789, -6.647, 21.637], [-7.282, -5.784, 21.637], [-4.774, -4.921, 21.637], [-10.29, -9.236, 21.637], [-7.783, -8.373, 21.637], [-5.276, -7.51, 21.637], [-10.791, -11.824, 21.637], [-8.284, -10.961, 21.637], [-5.777, -10.098, 21.637], [-11.293, -14.413, 21.637], [-8.786, -13.55, 21.637], [-6.279, -12.687, 21.637], [-9.287, -16.138, 21.637], [-6.78, -15.276, 21.637], [-6.78, -7.222, 23.904], [-11.293, -6.36, 23.904], [-8.786, -5.497, 23.904], [-7.282, -9.811, 23.904], [-4.774, -8.948, 23.904], [-9.287, -8.085, 23.904], [-7.783, -12.399, 23.904], [-5.276, -11.537, 23.904], [-9.788, -10.674, 23.904], [-8.284, -14.988, 23.904], [-5.777, -14.125, 23.904], [-10.29, -13.262, 23.904], [-6.279, -16.714, 23.904], [-10.791, -15.851, 23.904]]}, "structure_relaxed_by_DFT": {"cell_angstrom": [[-7.02, 0.0, 0.0], [0.0, -12.08, 0.0], [0.0, 0.0, 29.404]], "elements": ["Mo", "Mo", "Mo", "Mo", "C", "C", "C", "C", "Mo", "Mo", "Mo", "Mo", "Mo", "Mo", "Mo", "Mo", "C", "C", "C", "C", "Mo", "Mo", "Mo", "Mo", "Mo", "Mo", "Mo", "Mo", "C", "C", "C", "C", "Mo", "Mo", "Mo", "Mo", "Mo", "Mo", "Mo", "Mo", "C", "C", "C", "C", "Mo", "Mo", "Mo", "Mo", "Mo", "Mo", "Mo", "Mo", "C", "C", "C", "C", "Mo", "Mo", "Mo", "Mo", "Mo", "Mo", "Mo", "Mo", "C", "C", "C", "C", "Mo", "Mo", "Mo", "Mo", "Pt", "Pt", "Pt", "Pt", "Pt", "Pt", "Pt", "Pt", "Pt", "Pt", "Pt", "Pt", "Pt", "Pt", "Pt", "Pt", "Pt", "Pt", "Pt", "Pt", "Pt", "Pt", "Pt", "Pt", "Pt", "Pt", "Pt", "Pt", "Pt", "Pt", "Pt", "Pt", "Pt", "Pt", "Pt", "Pt", "Pt", "Pt", "Pt", "Pt", "Pt", "Pt", "Pt", "Pt", "Pt", "Pt", "Pt", "Pt", "Pt", "Pt", "Pt", "Pt", "Pt", "Pt", "Pt", "Pt"], "positions_angstrom": [[-6.094, -2.262, 5.5], [-6.094, -8.302, 5.5], [-6.236, -5.281, 5.655], [-6.236, -11.321, 5.655], [-1.283, -5.338, 5.688], [-1.283, -11.378, 5.688], [-4.729, -3.767, 5.515], [-4.729, -9.807, 5.515], [-3.352, -5.283, 6.053], [-3.352, -11.323, 6.053], [-3.399, -2.264, 6.266], [-3.399, -8.304, 6.266], [-1.224, -3.729, 7.119], [-1.224, -9.769, 7.119], [-1.192, -0.7, 7.238], [-1.192, -6.74, 7.238], [-4.725, -0.741, 5.513], [-4.725, -6.781, 5.513], [-6.771, -2.256, 7.381], [-6.771, -8.296, 7.381], [-5.303, -0.73, 7.677], [-5.303, -6.77, 7.677], [-5.309, -3.798, 7.677], [-5.309, -9.838, 7.677], [-3.107, -2.226, 8.815], [-3.107, -8.266, 8.815], [-3.076, -5.324, 8.804], [-3.076, -11.364, 8.804], [-5.149, -5.301, 9.147], [-5.149, -11.341, 9.147], [-1.639, -3.759, 9.147], [-1.639, -9.799, 9.147], [-0.207, -5.304, 9.407], [-0.207, -11.344, 9.407], [-0.174, -2.284, 9.443], [-0.174, -8.324, 9.443], [-5.014, -3.724, 10.575], [-5.009, -9.766, 10.547], [-4.975, -0.723, 10.639], [-4.969, -6.754, 10.642], [-0.058, -0.733, 10.884], [-0.048, -6.776, 10.872], [-3.553, -2.268, 10.962], [-3.553, -8.32, 10.941], [-2.143, -0.709, 11.162], [-2.132, -6.775, 11.139], [-2.108, -3.791, 11.175], [-2.094, -9.828, 11.194], [-6.996, -2.326, 12.244], [-6.921, -8.347, 12.256], [-6.935, -5.353, 12.404], [-6.936, -11.36, 12.385], [-1.985, -5.336, 12.655], [-1.971, -11.294, 12.735], [-5.515, -3.779, 12.596], [-5.478, -9.846, 12.558], [-4.072, -5.321, 12.885], [-4.064, -11.383, 12.871], [-3.98, -2.373, 13.033], [-4.012, -8.389, 12.968], [-1.829, -3.755, 14.017], [-1.74, -9.763, 14.258], [-1.846, -0.798, 14.065], [-1.892, -7.007, 14.003], [-3.908, -0.756, 14.381], [-3.982, -6.769, 14.345], [-0.418, -2.233, 14.351], [-0.278, -8.326, 14.295], [-5.957, -0.706, 14.522], [-6.036, -6.765, 14.529], [-6.048, -3.624, 14.596], [-5.894, -9.791, 14.594], [-6.739, -7.22, 16.991], [-11.158, -6.352, 16.356], [-8.642, -5.494, 16.207], [-7.278, -9.811, 16.836], [-4.706, -8.936, 16.746], [-9.222, -8.1, 16.551], [-7.742, -12.398, 16.586], [-5.249, -11.51, 16.721], [-9.764, -10.693, 16.46], [-8.178, -15.003, 16.492], [-5.659, -14.169, 16.868], [-10.272, -13.279, 16.331], [-6.155, -16.776, 16.924], [-10.724, -15.85, 15.847], [-8.319, -6.907, 19.166], [-5.725, -6.058, 19.259], [-10.283, -5.212, 18.669], [-8.79, -9.525, 19.156], [-6.255, -8.669, 19.226], [-10.762, -7.779, 19.117], [-9.276, -12.133, 19.014], [-6.78, -11.277, 19.171], [-11.261, -10.404, 19.115], [-9.789, -14.707, 18.707], [-7.3, -13.862, 19.13], [-4.734, -12.994, 19.176], [-7.835, -16.422, 19.114], [-5.209, -15.579, 19.213], [-9.756, -6.668, 21.544], [-7.249, -5.805, 21.544], [-4.742, -4.942, 21.544], [-10.258, -9.257, 21.544], [-7.751, -8.394, 21.544], [-5.244, -7.531, 21.544], [-10.759, -11.845, 21.544], [-8.252, -10.982, 21.544], [-5.745, -10.119, 21.544], [-11.261, -14.434, 21.544], [-8.754, -13.571, 21.544], [-6.246, -12.708, 21.544], [-9.255, -16.159, 21.544], [-6.748, -15.296, 21.544], [-6.748, -7.243, 23.81], [-11.261, -6.38, 23.81], [-8.754, -5.518, 23.81], [-7.249, -9.832, 23.81], [-4.742, -8.969, 23.81], [-9.255, -8.106, 23.81], [-7.751, -12.42, 23.81], [-5.244, -11.558, 23.81], [-9.756, -10.695, 23.81], [-8.252, -15.009, 23.81], [-5.745, -14.146, 23.81], [-10.258, -13.283, 23.81], [-6.246, -16.735, 23.81], [-10.759, -15.872, 23.81]]}, "notes_on_the_results": {"warnings": ["The film lies on a reconstruction that, when bare, is 0.17 J/m² above the other. The work to part assumes that the face has time to rebuild as it's bared, and would be 4.22 J/m² if it hadn't. A film that is laid cold may stay on the lower reconstruction, where it takes 3.73 J/m² to part.", "The face's reconstructions come from short searches, so the film or the bare face may prefer yet another.", "In every placing that PET-MAD tried, some atom left its layer, so this interface is not abrupt.", "By PET-MAD's energies of known phases, these two would react, by 0.27 eV an atom. This is their contact before any new phase has grown.", "To fit the cell, the film's area is changed by over 5%, and the work to part is that strained film's."], "why_null": "work_to_part_by_PET_MAD_J_per_m2 and given_back_as_sides_relax_J_per_m2 weren't calculated for the slabs that give the work to part. Values of work_of_adhesion_J_per_m2 and contact_angle_degrees that aren't known to be sound are left out."}, "run_times": ["search of a film's placings with PET-MAD (128 atoms): 106 s on 16 vCPUs (AMD EPYC).", "r²SCAN+rVV10 relaxation of a slab, 5 runs (56 to 128 atoms): 119 to 652 s each on 16 vCPUs (AMD EPYC, Intel Xeon).", "r²SCAN+rVV10 single point of a bare slab, 2 runs (72 atoms): 56 to 85 s each on 16 vCPUs (Intel Xeon).", "r²SCAN+rVV10 single point of a bare film in the DFT code, 2 runs (56 atoms): 69 to 73 s each on 16 vCPUs (Intel Xeon).", "r²SCAN+rVV10 single point of a joined cell, 2 runs (128 atoms): 117 to 118 s each on 16 vCPUs (AMD EPYC).", "search of a film's placings with PET-MAD (128 atoms): 82 s on 16 vCPUs (Intel Xeon).", "r²SCAN+rVV10 relaxation of a joined cell (128 atoms): 848 s on 16 vCPUs (Intel Xeon).", "r²SCAN+rVV10 relaxation of a bare slab, 2 runs (72 atoms): 136 to 1,146 s each on 16 vCPUs (Intel Xeon).", "r²SCAN+rVV10 relaxation of a bare film in the DFT code, 2 runs (56 atoms): 482 to 2,178 s each on 16 vCPUs (Intel Xeon)."]}